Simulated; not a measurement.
{"formula": "CaPtSbO6", "space_group": "P-31c", "property": "electric field gradients and quadrupole couplings", "method": {"name": "r²SCAN", "program": "dft", "known_error": "In our tests on 74 crystals, none a known magnet or with a U, 83 quadrupole couplings lay typically 10% from the measured ones, but small ones can be far off, and in four salts with nearly degenerate d orbitals Fe's Mössbauer splittings were mostly 1.6 to 3 times too large."}, "notes": ["The gradients are for atoms at rest. Vzz is the tensor's principal value of largest size. A coupling is the size of eQVzz/h, for the isotope's tabulated quadrupole moment Q (Stone, IAEA, INDC(NDS)-0833, 2021).", "Spin–orbit coupling is left out, which can move the gradients at and beside Pt and Sb. In our tests it moved some heavy elements' by next to nothing, and Bi's in Bi₂Se₃ by over half.", "The gradients are those of the magnetic state, whose order, uneven filling of the orbitals or slight distortion can give a site a gradient or an asymmetry that the structure's symmetry forbids. Where it makes a site's atoms differ, the largest is given. An NQR line leaves out the hyperfine field of that order, which would split it.", "The remaining notes are on the crystal's structure and ground state.", "Without a U, r²SCAN can turn an insulating oxide or halide with moments into a metal.", "r²SCAN can give a metal moments that are too large, or that the real one lacks, and can choose the wrong order."], "caution": "Some of these results are doubtful; see the notes after them.", "structure": {"cell": {"a": 5.244, "c": 9.932}, "sites": [["Ca", "2b", 0, 0, 0], ["Pt", "2c", "1/3", "2/3", 0.25], ["Sb", "2d", "2/3", "1/3", 0.25], ["O", "12i", 0.0025, 0.3634, 0.1423]], "relaxed_in": "r²SCAN", "starting_structure": "a calculated one from the Alexandria database"}, "values": {"sites": {"Ca": {"Vzz_1e21_V_per_m2": -1.35, "asymmetry": 0.0, "isotope": "43Ca", "quadrupole_coupling_size_MHz": 1.33, "highest_NQR_line_MHz": 0.286}, "Pt": {"Vzz_1e21_V_per_m2": null}, "Sb": {"Vzz_1e21_V_per_m2": 7.42, "asymmetry": 0.0, "Vzz_axis": "along c", "isotope": "121Sb", "quadrupole_coupling_size_MHz": 97.5, "highest_NQR_line_MHz": 29.2}, "O": {"Vzz_1e21_V_per_m2": -9.62, "asymmetry": 0.94, "isotope": "17O", "quadrupole_coupling_size_MHz": 5.96, "highest_NQR_line_MHz": 1.59}}}, "ground_state": {"method": "r²SCAN", "program": "dft", "energy_above_hull_meV_per_atom": 59, "magnetic_order": "ferromagnetic"}, "notes_on_the_results": {"notes": ["In 10²¹ V/m², Vzz comes out as +4.75 (asymmetry 0.00) at Pt. That isn't given as a value, since it's what is left of large parts that cancel, on which our codes have disagreed.", "By Löwdin's projections, Sb's p orbital along the axis of Vzz holds 0.56 electrons, and the two across it 0.60 each on average. These counts move charge from anions to cations, so they compare only between sites with like neighbours, and to about 0.03 electron. In our tests an imbalance of under 0.2 electron followed the gradient poorly.", "At Ca and O, a coarser mesh of k-points may change the gradient by up to a quarter, or by 0.04 × 10²¹ V/m² where it is small.", "Where the asymmetry is near 1, Vzz's sign and axis say little.", "The remaining notes are on the crystal's structure and ground state.", "The Pt ions lie on a symmetry axis and, by a rough count from the net moment, may have their d level partly filled. Uniform strains that split it led to no clearly lower state, but no run started from a Jahn–Teller distortion that alternates from ion to ion. So r²SCAN could have missed a gap that needs such a distortion, or an order of the orbitals or charges.", "Spin–orbit coupling takes the ground state's density of states at the Fermi level from 0.49 to 0.60 per eV per atom."]}, "run_times": {"this_property": ["r²SCAN single point with electric field gradients, 2 runs (18 atoms, spin-polarised): 17 s (500 k-points) and 44 s (1,008 k-points) on 16 vCPUs (AMD EPYC).", "r²SCAN single point (18 atoms, 600 k-points, spin-polarised): 44 s on 16 vCPUs (AMD EPYC).", "Together these used 28 vCPU-minutes."]}}